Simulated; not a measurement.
{"formula": "CuRhO2", "space_group": "R-3m", "property": "point defect", "of": {"defect": "Mg on Cu's site"}, "method": {"name": "HSE06 supercell at one k-point, with the atoms held where r²SCAN left them after a search in PBEsol, and corrected for its size", "program": "VASP 6.6.1, with our DFT code for the band gap and the permittivities, and pydefect 0.10.1 for the correction"}, "notes": ["Charges from +1 to −1 were calculated, in a supercell of 72 atoms whose images lie 9.6 Å apart. There, at one mean-value k-point, away from Γ, VASP relaxed eight defect structures with PBEsol, and then, with r²SCAN, the best at each charge that the defect held. A relaxation stops, often at its first step in the second functional, once it is predicted to gain under 4 meV more in the first or 8 meV in the second, and that gain is counted. One that runs out of steps may have up to 50 meV left. The size correction (after Kumagai and Oba) uses a static permittivity of 9.2 to 12.3 by axis.", "Only the nearest neighbours are listed, so longer bonds may be left out.", "The remaining notes are on the crystal's structure and ground state.", "r²SCAN puts Cu's and Ag's filled d levels too high, so such a compound's gap is typically 0.8 to 1.5 eV too narrow, and can close."], "caution": "Some of these results are doubtful; see the notes after them.", "values": {"host_band_gap_eV": 2.25, "stable_charges": [1, 0], "further_charges_may_be_stable": true, "transition_levels": [{"charges": "+1/0", "above_valence_band_eV": null, "below_conduction_band_eV": null}]}, "structure": {"cell": {"a": 3.085, "c": 17.024}, "sites": [["Cu", "3a", 0, 0, 0], ["Rh", "3b", 0, 0, 0.5], ["O", "6c", 0, 0, 0.1072]], "relaxed_in": "r²SCAN", "starting_structure": "a measured one from the Crystallography Open Database"}, "ground_state": {"method": "r²SCAN", "program": "our DFT code", "energy_above_hull_meV_per_atom": 0, "magnetic_order": "none"}, "notes_on_the_results": {"notes": ["VASP then ran HSE06 on two of the defect's structures and on the perfect cell, with the atoms held. Those are the states that were stable in r²SCAN or might become so, and the hybrid hasn't tested any other charge. The valence-band top is the perfect cell's highest level, moved by r²SCAN's step from its k-point to the true top, and the gap of 2.3 eV is HSE06's by our DFT code.", "A carrier is widely spread in the hybrid. In so small a cell its exchange with itself and the size correction then make its level too deep, so that isn't settled.", "As the Fermi level rises through the gap, the defect's charge goes from +1 to 0. (+1/0) isn't settled, and came out 1.99 eV above the valence-band top and 0.27 eV below the conduction-band bottom. No negative state was found to be stable in the gap.", "Counting from the valence-band top, the study from r²SCAN's energies, in the same gap, has (+1/0) shallow, about 0.062 eV from the conduction-band bottom by a hydrogen-like model.", "At a charge of +1, it has 2 O at 1.90 Å, where Cu had 2 O at 1.83 Å, and lies 0.5 Å off the site. At a charge of 0, with one unpaired electron, it has 2 O at 1.91 Å, where Cu had 2 O at 1.83 Å, and lies 0.4 Å off the site.", "At a charge of 0 a carrier has a wide orbital, which in so small a cell gains up to 0.16 eV too much by exchange with itself, so it may be bound that much less.", "At a charge of −1 the extra electrons spread widely from each of the search's usual starting structures that settled in PBEsol, whose conduction band lies too low. So two distorted starting structures were relaxed again at a k-point where that band lies 0.29 eV higher. None gave a settled structure with those electrons localised in the gap. A DX centre isn't ruled out."], "on_the_method": {"known_error": "Twenty donors' levels were 0.13 eV from measured ones on average, but the eight deeper than 0.1 eV were 0.3 off and the worst 1.2."}}, "run_times": {"this_property": ["Our DFT code, r²SCAN single point (4 atoms, 256 k-points): 4 s on 4 vCPUs (AMD EPYC).", "Our DFT code, HSE06 single point with band energies (4 atoms, 432 k-points, bands at 4 k-points): 44 s on 16 vCPUs (AMD EPYC).", "Our DFT code, r²SCAN single point with band energies (4 atoms, 400 k-points, bands at 4 k-points): 6 s on 4 vCPUs (AMD EPYC).", "Our DFT code, r²SCAN DFPT Γ-point phonons, permittivity and Born charges with their ground state (4 atoms, 500 k-points, further k-points of its own for the field's response): 29 s on 4 vCPUs (Intel Xeon Platinum 8488C).", "pydefect, finite-size charge corrections, 7 runs: 2 s each on 4 vCPUs (AMD EPYC), summing to 14 s.", "Its runs, timed or not, include those on the perfect crystal, and the semilocal search for the defect's structures."]}}